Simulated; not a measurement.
{"property": "capture of carriers at a defect's level", "host": "θ-Al₂O₃", "formula": "Al2O3", "space_group": "C2/m", "defect": "F on a site of O", "symbol": "F_O", "level": "(+1/0)", "lies_on": "site 3 of O's 3 kinds (3 Al at a mean 1.79 Å in the crystal)", "method": "Every value is calculated by DFT, and not measured, in our plane-wave PAW DFT code. Each is under its method's name: the screened hybrid HSE06; DD-r²SCAN, which is r²SCAN with a share of 1/ε∞ = 0.332 of unscreened exact exchange; the middle-range hybrid HISS; or plain r²SCAN, whose gap is too narrow. The cell has 190 sites, on r²SCAN's lattice, with one mean-value k-point and smooth cutoffs centred on 510 eV (HSE06 and HISS) and 570 eV (DD-r²SCAN and r²SCAN). Each charge's start came from a search of many sites, shapes and spins in r²SCAN and HSE06, on an earlier build. HSE06 relaxed those starts. To find two states that a downhill path joins, one charge's structure is then given the other charge and relaxed. Each method relaxed both states at those spins, and followed each along the line through the minima, with closed shells kept unpolarised. Lower electronic states were searched for at both minima's structures, and not at the other points. The points take a looser SCF tolerance than the default, which moved a test's energy by under 0.2 meV. Where the carrier leaves its orbital on the defect, the difference of the two curves is extended as a straight line. Levels have Kumagai and Oba's correction (Phys. Rev. B 89, 195205), and count from that method's own band edges. The ions beyond the cell are added, as a second vibration that a point charge displaces, to the relaxation energies, Huang–Rhys factors, light, barriers and cross-sections. Cross-sections follow Alkauskas, Yan and Van de Walle (Phys. Rev. B 90, 075202), on each method's anharmonic curves. All take HSE06's electron–phonon coupling with the bands within 26 meV of the edge, uncorrected for the cell's charge, and a point charge's Sommerfeld factor at HSE06's harmonic mean mass. That analysis is by our own code. There is no spin–orbit coupling, dispersion term, vibrational entropy or narrowing of the gap by vibrations.", "lab_check": {"result": "This kind missed most of the marks that were set before it was compared with measurements. Only its levels passed. The figures are HSE06's, mostly for Si, Ge and GaN, and no gate oxide or silicon nitride was checked.", "levels": "Passed in HSE06 and DD-r²SCAN, and missed in the other two. 55 of 57 were found, and missed by 0.13 eV on average (10% of the gap), and by up to 0.67. DD-r²SCAN's missed by 0.13, HISS's by 0.18 and r²SCAN's by 0.28. Differences within a host missed by 0.14 eV, which is 90% of their mean size, though those over 0.2 eV had the right sign in 93% of pairs. The only three in oxides (Ga₂O₃ and ZnO) were all about 0.4 eV too shallow (34 to 71% of their depth). HSE06's gaps of GaN and AlN are 8% too narrow, and the other hybrids' 5 to 16% too wide. Oxides' gaps may be further off.", "relaxation_energies": "Missed. 20 were too large by 0.17 eV on average (53% of the measured mean), as an offset and not a factor, and the other hybrids' were larger still. In GaN about 0.07 eV of that comes from how the measured ones are defined. Changes within a host were good to 28%, and those over 0.1 eV had the right sign in 96% of pairs. Ten phonon energies were 37% too low, largely as they leave out the ions beyond the cell.", "light": "Missed. All 16 energies were too low, by 0.45 eV on average (17%; DD-r²SCAN's missed by 12% and HISS's by 11%) and by up to 1.3 in ZnO, though changes over 0.2 eV within a host all had the right sign. Ten widths in GaN were within 11% on average, but their order was unreliable.", "cross_sections": "Missed badly. 30 of 44 got a value. The 16 that release under three times their relaxation energy were off by a median factor of 10, and by up to 10⁵. The other 14 were off by a median factor of about 6,000, and by up to 10¹⁰ or more, nearly all too low, as were all 7 at attractive centres.", "barriers": "Missed. The cross-sections' own had a value for only 11, which missed by 0.02 eV on average, or as much as their size. Of the 16 classical barriers on the curves, 8 were under 0.1 eV, and the rest were 0.12 to 2.3 eV. So a high barrier or a small cross-section here doesn't show that the real capture is slow."}, "known_error": "A random sample, of 69 levels of 25 defects, was repeated in HSE06 in a cell about twice as large, at one k-point. In gaps over 2 eV the levels moved by 0.3% of the gap on average, the relaxation energies by 1.5% of their mean and the barriers by 5% of theirs. In narrower gaps those were 1.3%, 7% and 27%, the last mostly in a few cases. Cross-sections typically moved under twofold, but at worst by over 10⁵ (in Ge). By the later, fuller set of those repeats, about one in nine distances between the minima, and one in seven Huang–Rhys factors, moved by 10% or more. Searching 26 crossings in all coordinates changed their barriers by about 20% of their mean, and lowered 5 by over 0.1 eV. In a small cell, VASP's HSE06 repeated 172 sums of the two relaxation energies to 0.3% of their mean in the wider gaps, and to 0.5% in the narrower. In one more it ended in another electronic state, and was 55% higher. A barrier that rests on an extended curve is rough. Searching 61 defects again, with three times the random moves, found a lower state at 7 of their 183 stable charges (4%).", "definitions": "Q is the mass-weighted distance along the straight line from the higher charge's minimum (x = 0) to the lower's (x = 1). A charge's relaxation energy is its energy at the other's structure above its own minimum. Its phonon energy is from the cell's curvature along Q about that minimum, and its Huang–Rhys factor counts the phonons in its relaxation. A barrier on the curves is the least classical energy at which the two states meet, with the carrier at its band's edge. Tunnelling or a crossing off the line can make a real activation energy far lower, and a repulsive centre's field adds to it. Marcus's is (released − λ)²/4λ, for the mean relaxation energy λ, where the two are within twofold. A capture is inverted if it releases more than the final charge's relaxation energy. Light's energies are vertical ones, between the level and that band's edge. They're given where they lie in the gap and both charges keep the carrier on the defect, and don't show that it glows. A width is at half height, for a Gaussian. It takes one vibration along the line for all those in the cell, and so is narrower than they would give wherever soft and stiff ones both take part. A cross-section is for direct capture by many phonons alone, into one final structure, and is the coefficient over √(3kT/m), with the density-of-states mass. It leaves out capture through excited or hydrogen-like states, other vibrations, Auger capture and light, so a real one can be far larger. The carrier is taken to be in its band, though many oxides trap holes by themselves. A host's atom between the sites, with an empty site beside it, has sometimes just swung aside by about 1 Å, with its bonds whole. A small v is a vacancy.", "notes_with_values_in_HSE06_unless_they_name_another_method": ["Some of these results are doubtful; see the notes after them."], "band_gap_eV": {"HSE06": 6.58, "DD-r²SCAN": 8.65, "HISS": 7.84, "r²SCAN": 5.57}, "level_above_valence_band_eV": {"HSE06": 5.94, "DD-r²SCAN": 7.17, "HISS": 6.76, "r²SCAN": 5.06}, "distance_between_the_minima_u½Å": {"HSE06": 3.02, "DD-r²SCAN": 3.05, "HISS": 3.06, "r²SCAN": 3.0}, "longest_move_of_an_atom_Å": {"HSE06": 0.46, "DD-r²SCAN": 0.47, "HISS": 0.46, "r²SCAN": 0.44}, "part_of_each_relaxation_energy_from_ions_beyond_the_cell_eV": 0.37, "states": [{"charge": 1, "net_spin_μB": 0, "structure_in_HSE06": "One F lies on a 3-fold site of O, with 3 Al at 1.82 to 2.24 Å.", "relaxation_energy_eV": {"HSE06": 2.72, "DD-r²SCAN": 2.92, "HISS": 2.93, "r²SCAN": 2.69}, "phonon_energy_meV": {"HSE06": 44, "DD-r²SCAN": 46, "HISS": 46, "r²SCAN": 45}, "Huang_Rhys_factor": {"HSE06": 56.0, "DD-r²SCAN": 59.0, "HISS": 60.0, "r²SCAN": 56.0}}, {"charge": 0, "net_spin_μB": 1, "structure_in_HSE06": "One F lies on a 3-fold site of O, with 3 Al at 1.81 to 1.98 Å.", "relaxation_is_a_rough_one_from_an_extended_curve_in": "HSE06, DD-r²SCAN, HISS and r²SCAN", "relaxation_energy_eV": {"HSE06": 2.35, "DD-r²SCAN": 2.91, "HISS": 2.92, "r²SCAN": 2.23}, "phonon_energy_meV": {"HSE06": 54, "DD-r²SCAN": 57, "HISS": 57, "r²SCAN": 53}, "Huang_Rhys_factor": {"HSE06": 40.0, "DD-r²SCAN": 48.0, "HISS": 49.0, "r²SCAN": 38.0}}], "electron_capture": {"reaction": "F_O(+1) + e⁻ → F_O(0)", "centre": "attractive", "energy_released_eV": {"HSE06": 0.64, "DD-r²SCAN": 1.48, "HISS": 1.08, "r²SCAN": 0.51}, "barrier_rests_on_an_extended_curve_in": "HSE06, DD-r²SCAN, HISS and r²SCAN", "Marcus's_barrier_eV": {"HSE06": 0.36, "DD-r²SCAN": 0.18, "HISS": 0.29, "r²SCAN": 0.39}, "absorbed_light_that_frees_the_carrier_eV": {"HSE06": 3.35, "DD-r²SCAN": 4.4, "HISS": 4.01, "r²SCAN": 3.19}, "doubts_on_the_cross_section": "An attractive centre often captures much faster through its hydrogen-like states.", "direct_multiphonon_cross_section_at_300_K_cm²": {"HSE06": 3.6e-17, "DD-r²SCAN": 1.6e-14, "HISS": 2.4e-16, "r²SCAN": 1.2e-17}, "its_range_among_the_hybrids_in_decades": 2.6, "in_HSE06": {"coupling_eV_per_u½Å": 0.27, "coupling_taken_at": "F_O(0)", "Sommerfeld_factor_at_300_K": 12.0, "coefficient_at_300_K_cm³_per_s": 6.8e-10, "cross_section_cm²": {"150 K": 3.5e-19, "450 K": 5e-16}, "its_activation_energy_near_300_K_eV": 0.18}}, "hole_capture": {"reaction": "F_O(0) + h⁺ → F_O(+1)", "centre": "neutral", "energy_released_eV": {"HSE06": 5.94, "DD-r²SCAN": 7.17, "HISS": 6.76, "r²SCAN": 5.06}, "barrier_on_the_curves_eV": {"DD-r²SCAN": "over 2.5"}, "Marcus's_barrier_eV": {"HSE06": 1.15, "DD-r²SCAN": 1.56, "HISS": 1.26, "r²SCAN": 0.69}, "emitted_light_eV": {"HSE06": 3.23, "DD-r²SCAN": 4.25, "HISS": 3.83, "r²SCAN": 2.37}, "its_width_at_0_K_eV": {"HSE06": 0.89, "DD-r²SCAN": 0.93, "HISS": 0.93, "r²SCAN": 0.88}, "direct_multiphonon_cross_section_at_300_K_cm²": {"HSE06": "under 1e-24", "DD-r²SCAN": "under 1e-24", "HISS": "under 1e-24", "r²SCAN": 4.4e-22}, "in_HSE06": {"coupling_eV_per_u½Å": 0.015, "coupling_taken_at": "F_O(0)", "Sommerfeld_factor_at_300_K": 1.0}}, "agreement_between_methods": {"the_level_lies": {"in the gap's upper half": "HSE06, DD-r²SCAN, HISS and r²SCAN"}, "the_lower_barrier_on_the_curves_is": {"the electron's": "HSE06, DD-r²SCAN, HISS and r²SCAN"}, "the_electron's_capture_is": {"not inverted": "HSE06, DD-r²SCAN, HISS and r²SCAN"}, "the_hole's_capture_is": {"inverted": "HSE06, DD-r²SCAN, HISS and r²SCAN"}, "range_of_λ_among_the_hybrids_as_percent_of_its_mean": 14}, "atoms_in_HSE06": {"orbital_that_takes_the_carrier": "By Löwdin's projections at x = 0.5 and one k-point, which can make like atoms differ, it has 22% on Al1 (mostly p), 22% on Al2 (mostly p) and 6% on F1 (mostly s), and 7% on the half of the atoms that is furthest from the defect.", "bonds_and_near_distances_that_change_most_Å_from_+1_to_0": ["Al3–F1 2.237 → 1.806", "Al1–Al2 3.12 → 2.69", "Al1–F1 1.823 → 1.977", "Al2–F1 1.823 → 1.970", "Al2–O4 1.733 → 1.813", "Al1–O5 1.733 → 1.813", "O3–Al4 2.018 → 1.939"], "columns": "atom | place at x = 0, in Å from the defect's middle | move to x = 1, in Å | moments at x = 0 and 1, in μB", "nearest_atoms": ["F1 | 0.00 0.00 0.00 | 0.44 0.00 0.13 | 0.00 0.11", "Al1 | -0.91 1.56 -0.27 | -0.04 -0.21 -0.01 | 0.00 0.26", "Al2 | -0.90 -1.56 -0.28 | -0.04 0.21 -0.01 | 0.00 0.26", "Al3 | 2.20 0.00 0.41 | 0.03 0.00 -0.02 | 0.00 0.01", "O1 | -1.18 1.45 -1.97 | 0.00 0.03 -0.05 | 0.00 0.05", "O2 | -1.18 -1.45 -1.97 | 0.00 -0.03 -0.05 | 0.00 0.05", "O3 | -2.08 1.44 1.02 | -0.04 0.04 0.05 | 0.00 0.05", "O4 | 0.14 -2.90 0.05 | -0.02 0.12 -0.02 | 0.00 0.00", "O5 | 0.14 2.90 0.05 | -0.03 -0.12 -0.02 | 0.00 0.00", "Al4 | -2.22 2.92 2.40 | 0.00 -0.01 -0.01 | 0.00 0.01"]}, "curves_in_HSE06": {"columns": "x | Q in u½Å | the cell's energy in eV above its own minimum, of F_O(+1) | of F_O(0). Brackets mark a point that the curve leaves out, as one charge's electrons are changing their state there or before it, and a dash one that wasn't obtained.", "points": ["-1.12 | -3.39 | 2.605 | (3.408)", "-0.82 | -2.48 | 1.399 | (2.225)", "-0.53 | -1.61 | 0.595 | (1.439)", "-0.25 | -0.76 | 0.134 | (0.987)", "0.00 | 0.00 | 0.000 | (0.839)", "0.25 | 0.75 | 0.137 | (0.838)", "0.50 | 1.51 | 0.560 | 0.577", "0.75 | 2.26 | 1.289 | 0.176", "1.00 | 3.02 | 2.350 | 0.000", "1.23 | 3.72 | 3.667 | 0.189", "1.41 | 4.24 | 4.910 | 0.626", "1.59 | 4.80 | 6.496 | 1.433", "1.77 | 5.33 | 8.370 | 2.644"]}, "host_crystal": {"primitive_cell_Å": ["0.0000 2.9100 0.0000", "-1.3533 0.0000 5.4554", "5.9045 -1.4550 -0.0128"], "supercell_matrix": [[4, -1, 0], [1, -1, -2], [3, 2, 1]], "nearest_image_Å": 12.9, "means_over_directions_in_r²SCAN": {"optical_permittivity": 3.01, "static_permittivity": 8.41, "mean_longitudinal_optical_phonon_meV": 105}, "masses_of_one_band_and_valley_in_HSE06": {"electron": {"density_of_states": 0.38, "harmonic_mean": 0.38}, "hole": {"density_of_states": 6.6, "harmonic_mean": 4.1}}}, "notes_on_the_results": {"notes_with_values_in_HSE06_unless_they_name_another_method": ["This F_O(+1) lies 0.41 eV above the lowest that was found at that charge, which lies on site 1 of O's 3 kinds (3 Al at a mean 1.83 Å in the crystal). The level between the two charges' lowest states, which needs a change of site, is at 6.35 eV from the valence band's edge.", "F_O(0) is never the lowest charge (a negative U), by at least 0.26 eV: +1 and -1 are equal at 6.09 eV from the valence band's edge, though their lowest states and its own aren't all on one kind of site."]}, "run_times": ["HSE06 relaxation and search for lower electronic states in our DFT code, 4 runs (190 atoms): 19 to 26 s each on one H100.", "HSE06 in our DFT code: both charges' relaxations, the points of both curves, and the searches for lower electronic states (190 atoms): 139 s on one H100.", "HSE06 relaxation of the perfect supercell, and band edges in the primitive cell, in our DFT code (190 atoms): 13 s on one H100.", "HSE06 electron–phonon couplings with the band edges in our DFT code (190 atoms): 79 s on one H100.", "DD-r²SCAN in our DFT code: both charges' relaxations, the points of both curves, and the searches for lower electronic states (190 atoms): 198 s on one H100.", "DD-r²SCAN relaxation of the perfect supercell, and band edges in the primitive cell, in our DFT code (190 atoms): 18 s on one H100.", "HISS in our DFT code: both charges' relaxations, the points of both curves, and the searches for lower electronic states (190 atoms): 209 s on one H100.", "HISS relaxation of the perfect supercell, and band edges in the primitive cell, in our DFT code (190 atoms): 23 s on one H100.", "r²SCAN in our DFT code: both charges' relaxations, the points of both curves, and the searches for lower electronic states (190 atoms): 741 s on 32 vCPUs (AMD EPYC 9755).", "r²SCAN relaxation of the perfect supercell, and band edges in the primitive cell, in our DFT code (190 atoms): 22 s on 32 vCPUs (AMD EPYC 9755)."]}